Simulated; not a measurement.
{"material": "amorphous SiO₂/largely crystalline HfO₂ with an oxide layer of Ce, at 3.6×10¹⁴ cations/cm²", "family": "thinner and thicker dipole layers between amorphous silica and largely crystalline hafnia", "design": {"dopant": "Ce", "codopant": null, "share": 50, "cations": 4}, "added_cations_1e14_per_cm2": {"Ce": 3.63}, "method": "Learned potentials made this structure. NEP89 quenched the two films, and PET-MAD relaxed them, and then, with every mass set to 25 u, melted the middle of the stack at 5000 K, held it at 3200 K for 4.5 ps, cooled it to 1400 K in 9 ps and then to 100 K, and relaxed it. r²SCAN at 500 eV (PAW, Γ point, dipole correction) then relaxed it for up to 12 steps, towards 0.12 eV/Å. Atoms tagged 0 stayed where the potentials put them, and those tagged 2 moved as one body. The undoped stacks' and crystalline oxides' values were calculated beforehand in the DFT code, with the same PAW files. A threshold shift is the vacuum step of a blank, which is the same stack with a layer of HfO₂, less this stack's. The blank's layer has as many cations as this one. What HSE06 adds to the blank is taken from a blank with eight. No cell was tested for whether bonds still join the silica to the hafnia.", "check_against_measurements": "At this dose the method failed its check. With La, Al and Y, mean shifts from the blank were 0.165 V off, where predicting no shift gives 0.166, though the three came out in the measured order. From the stack with no layer, which wasn't the check's zero, they were 0.05 V off. The measured values were interpolated or scaled from other doses, and the other elements and quantities are unchecked at this one. No measured shift was compared for Ce.", "limits": "There is no silicon channel, gate metal or fixed charge, and the layer was put at the interface by hand. The potentials have no explicit long-range electrostatics. PET-MAD's energies favour large dipoles more than r²SCAN's do, so it probably exaggerates differences between layers. The slab's free faces can set its gap. The melt's height is fixed by an assumed volume for each oxide, which the added thickness mostly repeats.", "note": "This is one small glass. Its step scatters from glass to glass by 0.6 to 1.2 V, depending on the layer, so only the mean of many is a prediction. A state's shares are as the DFT code divides it among the atoms, and another division would give other shares.", "zero_of_the_shifts": "The blank only adds HfO₂ to HfO₂, which should shift nothing, yet its vacuum step lies 0.21 ± 0.05 V from that of the stack with no layer, for an unknown cause. So the zero of these shifts is unsure by about that much, and those from the blank were mostly more negative than the measured ones.", "threshold_shift_of_all_cells_V": {"mean": -0.343, "standard_error": 0.061, "cells": 125, "mean_from_the_stack_with_no_layer": -0.133}, "r2SCAN": {"vacuum_step_hafnia_less_silica_eV": -2.327, "slab_gap_eV": 1.414, "highest_filled_state_shares": {"O": 0.93, "Si": 0.02, "Hf": 0.01, "Ce": 0.04}, "lowest_empty_state_shares": {"O": 0.05, "Si": 0.0, "Hf": 0.0, "Ce": 0.95}, "threshold_shift_V": 0.247, "largest_force_left_eV_per_angstrom": 0.065, "dopants": {"Ce": {"effective_coordination_number": 5.21, "oxygen_bond_angstrom": 2.234, "share_of_its_oxygens_on_Si": 0.33, "share_of_its_oxygens_on_Hf": 0.76}}, "Si_O_Si_bridges": 43, "oxygens_on_one_Si": 10, "O_O_bonds": 0}, "structure_from_the_learned_potentials": {"cell_angstrom": [10.5, 10.5, 28.0], "elements": "O O O O O Si O Si O O O O Si O Si O Si O Si O O O O Si O Si Si Si O Si O O O Si O Si Si O Si Si O O Si O O Si O Si O O O O O O O Si Si O O O O Si O O O O O O Si O O Si O Hf O O O O Hf Hf O O Hf O O Hf O O Hf O Hf O O O O O Hf O Hf O O O O O O O Hf O O O Hf Hf Hf O O Hf O Hf Hf O O O Hf Hf Hf O O O O O O Hf Hf Hf O O Hf O O O O O O Hf O O O Ce Ce O Ce O O O O Ce", "tags": "000101110101011001100000000101101110000000101101110011000101111110111101122221211211221121212222121122221221211221121212221111222112111211111212111111111111", "positions_angstrom": [[1.98, 3.914, 7.928], [7.871, 2.614, 8.046], [5.545, 5.747, 6.55], [1.965, 5.952, 12.188], [4.013, 0.08, 5.97], [2.964, 9.792, 11.969], [1.568, 1.45, 10.768], [1.819, 1.858, 12.39], [9.98, 6.447, 5.168], [7.321, 3.69, 12.779], [4.756, 4.007, 8.318], [8.107, 10.04, 12.166], [0.583, 4.335, 8.658], [6.821, 9.803, 9.921], [2.135, 5.852, 10.585], [0.914, 9.46, 8.908], [7.845, 2.907, 6.431], [10.177, 7.73, 10.655], [2.856, 1.051, 9.795], [8.814, 4.104, 5.91], [8.344, 1.584, 5.596], [6.611, 7.559, 8.227], [1.002, 4.284, 5.514], [5.262, 9.753, 6.586], [1.362, 9.98, 6.394], [8.335, 0.04, 6.118], [10.143, 5.045, 6.009], [1.025, 8.44, 10.183], [5.351, 8.254, 5.962], [6.025, 2.978, 12.047], [1.516, 9.126, 11.594], [2.798, 0.661, 8.222], [9.793, 4.392, 13.103], [7.446, 0.368, 10.959], [9.628, 0.34, 16.37], [9.176, 7.733, 5.807], [5.084, 4.227, 6.748], [10.095, 8.07, 7.103], [2.203, 3.553, 6.34], [0.196, 9.522, 7.459], [6.27, 3.27, 6.18], [4.989, 9.603, 8.173], [7.663, 9.0, 13.344], [9.394, 0.018, 7.373], [8.584, 1.19, 10.144], [4.374, 3.8, 9.822], [2.123, 1.965, 6.035], [5.071, 7.634, 12.095], [2.148, 7.291, 9.826], [5.683, 3.863, 10.758], [6.756, 10.362, 6.457], [8.835, 9.25, 5.189], [3.949, 8.713, 12.608], [7.006, 5.137, 16.734], [10.26, 2.956, 8.83], [2.582, 0.539, 6.622], [6.294, 7.138, 6.68], [5.225, 7.829, 10.458], [7.734, 7.048, 5.999], [3.446, 5.03, 10.223], [8.572, 3.723, 10.555], [8.568, 4.453, 12.008], [8.435, 6.025, 11.814], [2.606, 3.259, 12.354], [3.56, 10.28, 10.527], [10.331, 5.324, 7.611], [3.829, 2.312, 9.95], [0.827, 5.026, 10.07], [8.794, 2.605, 9.399], [0.61, 2.009, 13.466], [3.7, 4.014, 5.932], [5.878, 8.679, 9.23], [4.554, 5.264, 15.245], [1.811, 7.384, 21.304], [5.308, 0.701, 22.832], [0.06, 1.015, 21.005], [5.307, 3.508, 22.77], [1.329, 9.99, 18.333], [8.811, 2.134, 21.299], [3.348, 4.779, 13.366], [2.734, 0.584, 12.911], [1.808, 0.702, 22.827], [3.352, 8.813, 18.648], [6.373, 1.448, 11.619], [5.312, 8.762, 22.778], [5.311, 7.386, 21.308], [3.847, 2.86, 17.008], [9.205, 2.23, 19.141], [3.561, 10.05, 22.403], [5.308, 8.016, 19.002], [0.062, 10.052, 22.401], [5.292, 2.423, 19.205], [3.56, 1.016, 21.012], [8.811, 5.949, 22.829], [5.306, 5.948, 22.832], [7.064, 8.794, 20.827], [3.357, 3.716, 18.663], [0.06, 6.268, 21.01], [7.806, 0.78, 15.834], [7.244, 7.717, 17.037], [1.809, 5.948, 22.825], [3.56, 6.269, 21.009], [1.807, 3.509, 22.764], [7.06, 6.269, 21.016], [1.694, 2.426, 19.175], [3.554, 3.538, 20.814], [0.058, 4.798, 22.394], [3.973, 10.467, 17.923], [0.06, 8.789, 20.824], [1.159, 7.196, 14.443], [0.078, 3.802, 18.631], [3.556, 4.798, 22.396], [5.309, 2.134, 21.303], [6.772, 10.493, 17.495], [9.909, 5.13, 16.018], [7.062, 10.052, 22.408], [4.974, 3.281, 13.266], [1.809, 2.133, 21.296], [7.26, 8.952, 18.656], [1.813, 8.76, 22.773], [8.809, 3.51, 22.768], [0.055, 3.54, 20.811], [10.401, 3.334, 14.784], [5.154, 1.39, 17.377], [0.064, 8.494, 18.75], [5.79, 1.566, 15.404], [7.058, 3.543, 20.817], [7.06, 1.019, 21.018], [8.812, 8.761, 22.781], [8.768, 4.844, 18.658], [3.378, 7.606, 17.013], [7.058, 4.799, 22.401], [6.834, 3.93, 18.665], [10.41, 0.935, 18.032], [8.726, 7.448, 19.156], [8.815, 0.702, 22.829], [8.724, 6.269, 17.2], [5.077, 4.997, 18.545], [6.973, 2.616, 17.26], [0.2, 2.717, 16.944], [10.372, 7.456, 17.073], [3.569, 8.792, 20.822], [8.917, 8.08, 13.769], [8.811, 7.388, 21.309], [1.802, 7.562, 19.261], [4.625, 6.169, 12.571], [7.276, 9.877, 14.63], [5.249, 6.585, 16.822], [1.524, 6.21, 16.067], [1.782, 4.433, 14.746], [6.336, 3.573, 15.101], [1.778, 4.896, 18.185], [6.43, 8.076, 12.859], [9.105, 9.959, 18.8], [8.442, 2.567, 14.993], [10.236, 6.899, 12.659]]}, "structure_after_r2SCAN": {"cell_angstrom": [10.5, 10.5, 28.0], "elements": "O O O O O Si O Si O O O O Si O Si O Si O Si O O O O Si O Si Si Si O Si O O O Si O Si Si O Si Si O O Si O O Si O Si O O O O O O O Si Si O O O O Si O O O O O O Si O O Si O Hf O O O O Hf Hf O O Hf O O Hf O O Hf O Hf O O O O O Hf O Hf O O O O O O O Hf O O O Hf Hf Hf O O Hf O Hf Hf O O O Hf Hf Hf O O O O O O Hf Hf Hf O O Hf O O O O O O Hf O O O Ce Ce O Ce O O O O Ce", "tags": "000101110101011001100000000101101110000000101101110011000101111110111101122221211211221121212222121122221221211221121212221111222112111211111212111111111111", "positions_angstrom": [[1.98, 3.914, 7.928], [7.871, 2.614, 8.046], [5.545, 5.747, 6.55], [1.995, 5.961, 12.154], [4.013, 0.08, 5.97], [2.947, 9.745, 11.955], [1.562, 1.417, 10.745], [1.813, 1.814, 12.357], [9.98, 6.447, 5.168], [7.354, 3.651, 12.71], [4.756, 4.007, 8.318], [8.213, 9.963, 12.082], [0.583, 4.335, 8.658], [6.87, 9.797, 9.873], [2.168, 5.839, 10.554], [0.914, 9.46, 8.908], [7.845, 2.907, 6.431], [10.201, 7.661, 10.573], [2.861, 1.027, 9.789], [8.814, 4.104, 5.91], [8.344, 1.584, 5.596], [6.611, 7.559, 8.227], [1.002, 4.284, 5.514], [5.262, 9.753, 6.586], [1.362, 9.98, 6.394], [8.335, 0.04, 6.118], [10.143, 5.045, 6.009], [1.045, 8.399, 10.134], [5.351, 8.254, 5.962], [6.066, 2.917, 11.975], [1.51, 9.065, 11.565], [2.798, 0.661, 8.222], [9.826, 4.419, 13.001], [7.513, 0.33, 10.92], [9.708, 0.412, 16.215], [9.176, 7.733, 5.807], [5.084, 4.227, 6.748], [10.095, 8.07, 7.103], [2.203, 3.553, 6.34], [0.196, 9.522, 7.459], [6.27, 3.27, 6.18], [4.989, 9.603, 8.173], [7.706, 8.993, 13.293], [9.394, 0.018, 7.373], [8.627, 1.205, 10.142], [4.396, 3.761, 9.812], [2.123, 1.965, 6.035], [5.089, 7.642, 12.067], [2.189, 7.267, 9.778], [5.75, 3.792, 10.682], [6.756, 10.362, 6.457], [8.835, 9.25, 5.189], [3.934, 8.674, 12.61], [7.037, 5.222, 16.572], [10.26, 2.956, 8.83], [2.582, 0.539, 6.622], [6.294, 7.138, 6.68], [5.227, 7.86, 10.445], [7.734, 7.048, 5.999], [3.486, 4.984, 10.287], [8.567, 3.766, 10.496], [8.569, 4.477, 11.946], [8.354, 6.044, 11.838], [2.61, 3.209, 12.336], [3.555, 10.256, 10.531], [10.331, 5.324, 7.611], [3.841, 2.282, 9.965], [0.853, 5.012, 10.072], [8.798, 2.612, 9.38], [0.587, 1.994, 13.404], [3.7, 4.014, 5.932], [5.893, 8.686, 9.211], [4.546, 5.308, 15.153], [1.848, 7.45, 21.101], [5.345, 0.767, 22.629], [0.097, 1.08, 20.803], [5.344, 3.574, 22.567], [1.403, 10.044, 18.148], [8.848, 2.2, 21.096], [3.365, 4.77, 13.259], [2.692, 0.529, 12.906], [1.845, 0.767, 22.624], [3.382, 8.877, 18.461], [6.431, 1.38, 11.618], [5.349, 8.827, 22.575], [5.348, 7.451, 21.106], [3.864, 2.908, 16.812], [9.248, 2.308, 18.942], [3.598, 10.116, 22.201], [5.347, 8.069, 18.805], [0.099, 10.118, 22.199], [5.314, 2.48, 19.006], [3.597, 1.082, 20.809], [8.848, 6.015, 22.626], [5.343, 6.014, 22.629], [7.101, 8.859, 20.624], [3.385, 3.759, 18.466], [0.097, 6.334, 20.807], [7.884, 0.859, 15.708], [7.277, 7.806, 16.857], [1.846, 6.014, 22.622], [3.597, 6.334, 20.806], [1.844, 3.574, 22.562], [7.097, 6.335, 20.814], [1.722, 2.475, 18.978], [3.591, 3.604, 20.612], [0.095, 4.863, 22.191], [4.03, 10.513, 17.729], [0.097, 8.854, 20.621], [1.197, 7.304, 14.339], [0.093, 3.892, 18.433], [3.593, 4.864, 22.193], [5.346, 2.2, 21.1], [6.819, 10.589, 17.353], [9.951, 5.167, 15.923], [7.099, 10.117, 22.205], [5.008, 3.277, 13.172], [1.846, 2.199, 21.093], [7.304, 9.031, 18.47], [1.85, 8.825, 22.57], [8.846, 3.576, 22.565], [0.092, 3.605, 20.608], [10.458, 3.38, 14.684], [5.182, 1.452, 17.182], [0.107, 8.568, 18.553], [5.864, 1.641, 15.24], [7.095, 3.608, 20.614], [7.097, 1.085, 20.815], [8.849, 8.826, 22.578], [8.794, 4.931, 18.497], [3.424, 7.667, 16.832], [7.095, 4.865, 22.198], [6.872, 4.003, 18.487], [10.494, 1.007, 17.877], [8.77, 7.523, 18.962], [8.852, 0.768, 22.626], [8.754, 6.358, 17.032], [5.102, 5.054, 18.358], [7.011, 2.691, 17.096], [0.259, 2.778, 16.774], [10.394, 7.531, 16.886], [3.606, 8.858, 20.619], [8.895, 8.023, 13.788], [8.848, 7.453, 21.106], [1.83, 7.612, 19.055], [4.69, 6.158, 12.522], [7.339, 9.959, 14.52], [5.286, 6.654, 16.667], [1.579, 6.312, 15.939], [1.8, 4.5, 14.638], [6.408, 3.649, 14.939], [1.82, 4.949, 18.006], [6.43, 8.121, 12.839], [9.16, 10.034, 18.617], [8.48, 2.655, 14.884], [10.235, 6.914, 12.59]]}, "run_times": ["melt and quench of 2 cells with the learned potential PET-MAD, 64 runs (156 atoms): 2,606 to 5,207 s each on 4 vCPUs (AMD EPYC, Intel Xeon).", "r²SCAN relaxation, 128 runs (156 atoms): 310 to 4,120 s each on 16 vCPUs (AMD EPYC, Intel Xeon).", "HSE06 single point, 4 runs (156 atoms): 414 to 1,351 s each on 16 vCPUs (AMD EPYC)."]}